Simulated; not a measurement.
{"formula": "LaAu3Si2", "space_group": "C2/m", "property": "electric field gradients and quadrupole couplings", "method": {"name": "r²SCAN", "program": "dft", "known_error": "These runs use's own PAW data, which differ from the ground state's."}, "notes": ["The gradients are for atoms at rest. Vzz is the tensor's principal value of largest size. A coupling is the size of eQVzz/h, for the isotope's tabulated quadrupole moment Q (Stone, IAEA, INDC(NDS)-0833, 2021). A site's number counts its element's sites in the structure's order.", "Spin–orbit coupling is left out, which can move the gradients at and beside Au. In our tests it moved some heavy elements' by next to nothing, and Bi's in Bi₂Se₃ by over half."], "caution": "Some of these results are doubtful; see the notes after them.", "structure": {"cell": {"a": 15.911, "b": 4.327, "c": 7.572, "beta": 114.7}, "sites": [["La", "4i", 0.1521, 0, 0.0735], ["Au", "4i", 0.0411, 0, 0.3584], ["Au", "4i", 0.3174, 0, 0.5903], ["Au", "4i", 0.3836, 0, 0.2758], ["Si", "4i", 0.1866, 0, 0.6823], ["Si", "4i", 0.4863, 0, 0.8348]], "relaxed_in": "r²SCAN", "starting_structure": "a calculated one from the Alexandria database"}, "values": {"sites": {"La": {"Vzz_1e21_V_per_m2": -2.73, "asymmetry": 0.64, "isotope": "139La", "quadrupole_coupling_size_MHz": 13.6, "highest_NQR_line_MHz": 2.79}, "Au1": {"Vzz_1e21_V_per_m2": 11.2, "asymmetry": 0.75, "Vzz_axis": "at 79° to its shortest bond (to Si)", "isotope": "197Au", "quadrupole_coupling_size_MHz": 148, "highest_NQR_line_MHz": 80.7}, "Au2": {"Vzz_1e21_V_per_m2": -10.5, "asymmetry": 0.91, "Vzz_axis": "at 27° to its shortest bond (to Si)", "isotope": "197Au", "quadrupole_coupling_size_MHz": 139, "highest_NQR_line_MHz": 78.3}, "Au3": {"Vzz_1e21_V_per_m2": 21.7, "asymmetry": 0.32, "Vzz_axis": "at 88° to its shortest bond (to Si)", "isotope": "197Au", "quadrupole_coupling_size_MHz": 287, "highest_NQR_line_MHz": 146}, "Si1": {"Vzz_1e21_V_per_m2": 1.15, "asymmetry": 0.98}, "Si2": {"Vzz_1e21_V_per_m2": 0.71, "asymmetry": 0.8}}}, "ground_state": {"method": "r²SCAN", "program": "dft", "energy_above_hull_meV_per_atom": 39, "magnetic_order": "none"}, "notes_on_the_results": {"notes": ["By Löwdin's projections in the DFT code, Au1's d orbitals hold 9.63 electrons, and dxy + dx²−y² − (dxz + dyz)/2 − dz² is −0.07, with z along the axis of Vzz; Au2's d orbitals hold 9.61 electrons, and dxy + dx²−y² − (dxz + dyz)/2 − dz² is +0.05, with z along the axis of Vzz; Au3's d orbitals hold 9.59 electrons, and dxy + dx²−y² − (dxz + dyz)/2 − dz² is −0.09, with z along the axis of Vzz. These counts move charge from anions to cations, so they compare only between sites with like neighbours, and to about 0.03 electron. A positive imbalance makes Vzz more positive, but uneven p orbitals, which aren't counted, often outweigh it.", "The gradient at Au1, Au2 and Au3 is less sure than the known error says. Those of linear gold(I) were 11 to 38% too small, and those of square-planar gold(III) up to 1.9 mm/s off, most of all where the measured one is near zero.", "At La, Si1 and Si2, a coarser mesh of k-points may change the gradient by up to a quarter, or by 0.04 × 10²¹ V/m² where it is small.", "Where the asymmetry is near 1, Vzz's sign and axis say little."]}, "run_times": {"this_property": ["r²SCAN single point with electric field gradients (12 atoms, 972 k-points): 70 s on 16 vCPUs (Intel Xeon).", "r²SCAN single point with electric field gradients on a coarser k-mesh as a check (12 atoms, 384 k-points): 56 s on 4 vCPUs (Intel Xeon).", "r²SCAN single point (12 atoms, 384 k-points): 19 s on 16 vCPUs (AMD EPYC).", "Together these used 27 vCPU-minutes."]}}